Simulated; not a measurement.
{"formula": "NaZn2GaO4", "space_group": "I-42m", "property": "refractive index and optical absorption", "method": {"name": "r²SCAN by independent particles, moved to HSE06's gap, without excitons, local fields, phonons or spin–orbit coupling", "program": "dft", "known_error": "In our tests on 54 crystals with direct gaps over 1.2 eV, it missed the refractive index measured below the gap by 3% on average, while Abbe numbers were about a quarter too high, and absorption near the edge was often only half the measured."}, "notes": ["The onsets share the error of HSE06's gap. In our tests on 31 oxides and halides of Zn, Cd, Ga, In, Ge, Sn or Sb, HSE06's gap was nearly always narrower than the measured one, by 0.55 eV on average.", "The remaining notes are on the crystal's structure and ground state.", "The gap of an oxide of Zn, Cd, In or tetravalent Sn in r²SCAN is often half the real one."], "structure": {"cell": {"a": 4.83, "c": 8.384}, "sites": [["Na", "2a", 0, 0, 0], ["Zn", "4d", 0, 0.5, 0.25], ["Ga", "2b", 0, 0, 0.5], ["O", "8i", 0.2166, 0.2166, 0.3677]], "relaxed_in": "r²SCAN", "starting_structure": "a calculated one from the Alexandria database"}, "values": {"refractive_index_at_long_wavelengths": 1.81, "electronic_permittivity": 3.28, "refractive_index_at_589_nm": 1.86, "birefringence_at_long_wavelengths": 0.005, "birefringence_at_589_nm": 0.002, "abbe_number": 21, "onset_of_direct_absorption_at_1_per_μm_eV": 3.39, "onset_above_band_gap_eV": 0.04, "onset_of_direct_absorption_at_10_per_μm_eV": 4.05, "direct_absorption_at_589_nm_per_μm": 0, "efficiency_of_an_ideal_solar_cell_0.5_μm_thick_by_direct_absorption_percent": 1.7}, "ground_state": {"method": "r²SCAN", "program": "dft", "energy_above_hull_meV_per_atom": 34, "magnetic_order": "none"}, "notes_on_the_results": {"notes": ["Every transition is moved up by 1.22 eV, which makes the least direct gap 3.35 eV, as in HSE06. That is also its band gap.", "The transition across r²SCAN's least direct gap, at Γ, is allowed: its Kane energy 2|p|²/m is 1.97 eV, as a mean over polarisations (0.00 across c and 5.9 along c).", "Some polarisation reaches 1 per μm at 3.35 eV, and at 3.52 eV all of them do, a spread of 0.17 eV. By axis, it is first reached at 3.52 eV across c and 3.35 eV along c.", "Up to 10 eV, the mean ε₂, smoothed by 0.1 eV, has a peak of 1.6 at 7.0 eV."]}, "run_times": {"this_property": ["HSE06 single point with band energies (8 atoms, 5×5×5 k-mesh, bands at 3 k-points): 12 s on 16 vCPUs (AMD EPYC).", "r²SCAN single point with independent-particle optics (8 atoms, 200 k-points, 100-point k-mesh for the optics, 58 bands, k·p interpolation between the k-points): 46 s on 4 vCPUs (Intel Xeon).", "r²SCAN single point with independent-particle optics (8 atoms, 200 k-points, 1 k-point for the optics, 12 empty bands): 11 s on 4 vCPUs (Intel Xeon).", "Together these used 7.0 vCPU-minutes."]}}